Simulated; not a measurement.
{"formula": "BaAuSb2", "space_group": "Cmcm", "property": "Bader charges", "method": {"name": "r²SCAN+rVV10, with Bader's analysis of the density", "program": "our DFT code", "known_error": "In our tests on over 100 crystals, our DFT code's and VASP's mean charges of an element differed by 0.01 e in the median, and by about 0.3 e at most, in perchlorates, where our DFT code's match a calculation with all the electrons."}, "notes": ["Sites are numbered by element in the order of the structure's list, and are given only where an element's atoms differ by 0.05 e or more.", "A Bader charge is not an oxidation state: in a salt it's usually smaller, and in an alloy it also counts how the atoms share the space.", "Our own script averages the atoms' charges, and gives any maximum of the density on a bond between two like atoms of a non-metal or metalloid to those atoms.", "Electrons between the atoms, as in an electride, count as an atom's unless the density has a maximum there.", "The values leave out spin–orbit coupling."], "structure": {"cell": {"a": 4.93, "b": 18.58, "c": 5.197}, "sites": [["Ba", "4c", 0, 0.1059, 0.25], ["Au", "4c", 0, 0.3168, 0.25], ["Sb", "4c", 0, 0.4646, 0.25], ["Sb", "4c", 0, 0.7477, 0.25]], "relaxed_in": "r²SCAN+rVV10", "starting_structure": "a calculated one from the Alexandria database"}, "values": {"mean_charges_e": {"Ba": 1.33, "Au": -0.76, "Sb": -0.28}, "charges_of_unlike_sites_e": {"Sb1": -0.6, "Sb2": 0.03}, "mean_basin_volumes_Å3": {"Ba": 28.4, "Au": 26.5, "Sb": 32.1}}, "ground_state": {"method": "r²SCAN+rVV10", "program": "our DFT code", "energy_above_hull_meV_per_atom": 54, "magnetic_order": "none"}, "run_times": {"this_property": ["Our DFT code, r²SCAN+rVV10 single point with Bader charges (8 atoms, 400 k-points): 14 s on 16 vCPUs (AMD EPYC)."]}}